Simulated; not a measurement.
{"formula": "BaMgAsF", "space_group": "P4/nmm", "property": "point defect", "of": {"defect": "O on As's site"}, "method": {"name": "HSE06 supercell at one k-point, with the atoms held where r²SCAN left them after a search in PBEsol, and corrected for its size", "program": "VASP 6.6.1, with our DFT code for the band gap and the permittivities, and pydefect 0.10.1 for the correction"}, "notes": ["Charges from +1 to −1 were calculated, in a supercell of 48 atoms whose images lie 9.8 Å apart. There, at one mean-value k-point, away from Γ, VASP relaxed ten defect structures with PBEsol, and then, with r²SCAN, the best at each charge that the defect held. A relaxation stops, often at its first step in the second functional, once it is predicted to gain under 4 meV more in the first or 8 meV in the second, and that gain is counted. One that runs out of steps may have up to 50 meV left. The size correction (after Kumagai and Oba) uses a static permittivity of 13.1 to 13.7 by axis.", "Only the nearest neighbours are listed, so longer bonds may be left out.", "The remaining notes are on the crystal's structure and ground state.", "The gap in r²SCAN is typically 20 to 30% too narrow, by our tests."], "values": {"host_band_gap_eV": 2.2, "stable_charges": [1, 0], "transition_levels": [{"charges": "+1/0", "above_valence_band_eV": 2.04, "below_conduction_band_eV": 0.16}]}, "structure": {"origin_choice": 2, "cell": {"a": 4.397, "c": 9.608}, "sites": [["Ba", "2c", 0.25, 0.25, 0.346], ["Mg", "2a", 0.75, 0.25, 0], ["As", "2c", 0.25, 0.25, 0.8401], ["F", "2b", 0.75, 0.25, 0.5]], "relaxed_in": "r²SCAN", "starting_structure": "a calculated one, made by putting other elements into a structure from the Materials Project or the Crystallography Open Database and relaxing it with the learned potential PET-OMat"}, "ground_state": {"method": "r²SCAN", "program": "our DFT code", "energy_above_hull_meV_per_atom": 0, "magnetic_order": "none"}, "notes_on_the_results": {"notes": ["VASP then ran HSE06 on three of the defect's structures and on the perfect cell, with the atoms held. Those are the states that were stable in r²SCAN or might become so, and the hybrid hasn't tested any other charge. The valence-band top is the perfect cell's highest level, moved by r²SCAN's step from its k-point to the true top, and the gap of 2.2 eV is HSE06's by our DFT code.", "As the Fermi level rises through the gap, the defect's charge goes from +1 to 0. (+1/0) lies 2.04 eV above the valence-band top and 0.16 eV below the conduction-band bottom. No negative state was found to be stable in the gap (though the crossing (0/−1) lies only 0.15 eV inside the conduction band).", "Counting from the valence-band top, the study from r²SCAN's energies, in the same gap, has (+1/0) at 2.02 eV.", "At a charge of +1, it has 4 Mg at 2.09 Å, where As had 4 Mg at 2.68 Å and 4 Ba at 3.59 Å (of which 4 Ba are now 4.46 Å away), and lies 1.3 Å off the site. At a charge of 0, with one unpaired electron and 40% of the atoms' spin on one O and two Ba, it has 4 Mg at 2.06 Å, where As had 4 Mg at 2.68 Å and 4 Ba at 3.59 Å (of which 4 Ba are now 4.55 Å away), and lies 1.5 Å off the site."], "on_the_method": {"known_error": "Twenty donors' levels were 0.13 eV from measured ones on average, but the eight deeper than 0.1 eV were 0.3 off and the worst 1.2."}}, "run_times": {"this_property": ["Our DFT code, r²SCAN single point (8 atoms, 64 k-points): 8 s on 4 vCPUs (AMD EPYC).", "Our DFT code, HSE06 single point (8 atoms, 64 k-points): 23 s on 16 vCPUs (AMD EPYC).", "Our DFT code, r²SCAN single point with band energies (8 atoms, 147 k-points, bands at 4 k-points): 8 s on 4 vCPUs (AMD EPYC).", "Our DFT code, r²SCAN DFPT Γ-point phonons, permittivity and Born charges with their ground state (8 atoms, 72 k-points, further k-points of its own for the field's response): 32 s on 16 vCPUs (AMD EPYC).", "pydefect, finite-size charge corrections, 11 runs: 2 to 3 s each on 4 vCPUs (AMD EPYC), summing to 28 s.", "Its runs, timed or not, include those on the perfect crystal, and the semilocal search for the defect's structures."]}}